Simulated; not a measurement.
{"formula": "Lu4Al2O9", "space_group": "P2_1/c", "property": "Bader charges", "method": {"name": "r²SCAN, with Bader's analysis of the density", "program": "our DFT code", "known_error": "In our tests on over 100 crystals, our DFT code's and VASP's mean charges of an element differed by 0.01 e in the median, and by about 0.3 e at most, in perchlorates, where our DFT code's match a calculation with all the electrons."}, "notes": ["Sites are numbered by element in the order of the structure's list, and are given only where an element's atoms differ by 0.05 e or more.", "A Bader charge is not an oxidation state: in a salt it's usually smaller, and in an alloy it also counts how the atoms share the space.", "Our own script averages the atoms' charges, and gives any maximum of the density on a bond between two like atoms of a non-metal or metalloid to those atoms.", "The remaining notes are on the crystal's structure and ground state.", "The gap in r²SCAN is typically 20 to 30% too narrow, by our tests."], "structure": {"cell": {"a": 7.185, "b": 10.267, "c": 11.034, "beta": 107.99}, "sites": [["Lu", "4e", 0.0216, 0.1012, 0.3037], ["Lu", "4e", 0.1598, 0.6208, 0.5816], ["Lu", "4e", 0.343, 0.1283, 0.9418], ["Lu", "4e", 0.4783, 0.6151, 0.2163], ["Al", "4e", 0.2147, 0.1728, 0.6272], ["Al", "4e", 0.3447, 0.67, 0.8895], ["O", "4e", 0.0706, 0.2333, 0.4812], ["O", "4e", 0.0781, 0.5079, 0.3924], ["O", "4e", 0.2043, 0.748, 0.2531], ["O", "4e", 0.2109, 0.0068, 0.6499], ["O", "4e", 0.2307, 0.2466, 0.2707], ["O", "4e", 0.3096, 0.5059, 0.849], ["O", "4e", 0.364, 0.7327, 0.0404], ["O", "4e", 0.4338, 0.2382, 0.6159], ["O", "4e", 0.437, 0.5071, 0.6102]], "relaxed_in": "r²SCAN", "starting_structure": "a calculated one from the Materials Project"}, "values": {"mean_charges_e": {"Lu": 2.23, "Al": 2.55, "O": -1.56}, "charges_of_unlike_sites_e": {"O1": -1.58, "O2": -1.47, "O3": -1.56, "O4": -1.58, "O5": -1.57, "O6": -1.59, "O7": -1.58, "O8": -1.64, "O9": -1.45}, "mean_basin_volumes_Å3": {"Lu": 12.1, "Al": 3.6, "O": 15.3}}, "ground_state": {"method": "r²SCAN", "program": "our DFT code", "energy_above_hull_meV_per_atom": 41, "magnetic_order": "none"}, "run_times": {"this_property": ["Our DFT code, r²SCAN single point with Bader charges (60 atoms, 48 k-points): 66 s on 16 vCPUs (AMD EPYC)."]}}